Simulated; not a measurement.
{"formula": "V2O5", "space_group": "Pmmn", "property": "point defect", "of": {"defect": "Ti on V's site"}, "method": {"name": "r²SCAN+rVV10 supercell at one k-point, searched from several starting structures in PBEsol, relaxed in VASP, given its energies by single points in our DFT code, corrected for its size, and set against HSE06's band edges", "program": "VASP 6.6.1 for the supercells' structures, with our DFT code for their energies, our DFT code for the band edges and the permittivity, and pydefect 0.10.1 for the correction", "known_error": "Twenty-four acceptors' levels were 0.26 eV from measured ones on average, and mostly too deep; formation energies were 0.5 eV off for Schottky and Frenkel pairs, nearly all in halides, and a like calculation of neutral oxygen vacancies was 0.8 eV off. All those tests but the oxygen vacancies' had VASP's energies for the supercells, and not our DFT code's. The cells weren't relaxed again in our DFT code, which would usually change the energies only slightly. A capture's relaxation and emission peak are more sensitive to that."}, "notes": ["Charges from +3 to −1 were calculated, in a supercell of 112 atoms whose images lie 11.0 Å apart. There, at one mean-value k-point, away from Γ, VASP relaxed 15 defect structures with PBEsol, and then, with r²SCAN+rVV10, the best at each charge that the defect held. A relaxation stops, often at its first step in the second functional, once it is predicted to gain under 4 meV more in the first or 8 meV in the second, and that gain is counted. One that runs out of steps may have up to 50 meV left. The size correction (after Kumagai and Oba) uses a static permittivity of 5 to 27 by axis.", "Where Ti has a partly filled d or f shell, its levels are less sure, since r²SCAN misplaces such a shell.", "This Ti has no valence electron left to give once the defect's charge is −1, so at +1 the further holes are on the host's atoms, some of which may have formed a new bond. Only the nearest neighbours are listed, so longer bonds may be left out. In such a compound of V, HSE06's gap may be too wide as well as too narrow, and the levels' depths err with it. The edges' error also passes into the formation energies of charged states, and of those with a shallow or localised carrier.", "The remaining notes are on the crystal's structure and ground state.", "A real form can lie above another if it is made at high pressure or temperature. DFT can also misrank two forms, as r²SCAN puts rutile above anatase, and hcp Co above bcc.", "In our tests on thirteen oxides of pentavalent V, the gap in r²SCAN was from 13% narrower than the measured one to 30% wider, and more often wider."], "caution": "Some of these results are doubtful; see the notes after them.", "structure": {"origin_choice": 2, "cell": {"a": 3.535, "b": 11.564, "c": 4.222}, "sites": [["V", "4e", 0.25, 0.1018, 0.1118], ["O", "2a", 0.25, 0.25, 1.0064], ["O", "4e", 0.25, 0.1032, 0.4852], ["O", "4e", 0.25, 0.5687, 0.9962]], "relaxed_in": "r²SCAN+rVV10", "starting_structure": "a measured one from the Crystallography Open Database"}, "values": {"host_band_gap_eV": 3.26, "stable_charges": [2, 1, -1], "transition_levels": [{"charges": "+2/+1", "above_valence_band_eV": 1.3, "below_conduction_band_eV": 1.96}, {"charges": "+1/-1", "above_valence_band_eV": 1.54, "below_conduction_band_eV": 1.73}], "formation_energy_with_fermi_level_at_valence_band_top_eV": {"+2": -0.83, "+1": null, "0": 2.29, "-1": 3.55}, "formation_energy_with_fermi_level_in_mid_gap_eV": 1.92, "growth_for_these_energies": {"favours_the_defect": "most", "chemical_potentials_from_elements_at_0_K_eV": {"Ti": -7.94, "V": -5.98}, "in_equilibrium_with": ["solid V₃O₇ from the Materials Project", "solid TiO₂ from the Materials Project"]}, "unpaired_electrons": {"+2": 1, "+1": null, "-1": 0}, "capture_of_a_carrier": {"charge_before": 0, "captures": "electron", "zero_phonon_line_eV": 2.01, "relaxation_energy_eV": 1.17, "mean_phonon_energy_meV": 72, "huang_rhys_factor": 16.3, "classical_barrier_to_nonradiative_capture_eV": 0.15, "emission_peak_if_radiative_eV": 0.83, "emission_width_at_300_K_eV": 0.73}}, "ground_state": {"method": "r²SCAN+rVV10", "program": "our DFT code", "energy_above_hull_meV_per_atom": 13, "magnetic_order": "none"}, "notes_on_the_results": {"notes": ["Aligned by the mean electrostatic potential, HSE06's valence-band top lies 0.66 eV below r²SCAN+rVV10's, and its conduction-band bottom 0.59 eV above r²SCAN+rVV10's, whose gap is 2.01 eV with the supercell's settings. Unless it is said below, a deep level stays put while those edges move, so its depth changes by that edge's shift.", "The formation energies and levels are from single points in our DFT code with r²SCAN+rVV10, at the same k-point, on the structures that VASP relaxed: the perfect cell's and the defect's at charges of +3, +2, +1, 0 and −1. The elements' energies are our DFT code's too, as the chemical potentials are. The structures, the spins, the orbitals that decide which states count and the relaxation that follows a capture are VASP's. So are r²SCAN's own gap and band edges above.", "The level (+1/−1) takes more than one electron at once (negative U), and there the charge 0 lies 0.28 eV higher.", "At a charge of −1, it has 4 O at 1.68 to 1.95 Å, where V had 4 O at 1.58 to 1.87 Å. At a charge of +1, it has 6 O at 1.88 to 1.97 Å, where V had 5 O at 1.58 to 2.03 Å, and lies 0.7 Å off the site, and one O atom has moved 1.1 Å off its site. At a charge of +2, with one unpaired electron and 87% of the atoms' spin on two O, it has 6 O at 1.86 to 2.07 Å, where V had 5 O at 1.58 to 2.03 Å, and lies 0.9 Å off the site, and one O atom has moved 1.2 Å off its site.", "At a charge of 0 the defect can capture an electron from the conduction-band bottom, which frees 2.01 eV. The atoms then move, by 2.6 amu^½ Å in mass-weighted distance, and give 1.17 eV to phonons, so the emission peaks at 0.83 eV. Of that relaxation, 0.22 eV is the correction for the cell's size, mostly for the ions' polarisation beyond it. The motion and its forces are only those within the cell. By the forces that set off that motion, the phonons' mean energy is 72 meV, and so the Huang–Rhys factor is 16. That makes the band 0.68 eV wide at half its height in the cold, and 0.73 eV at 300 K. The two states' parabolas cross 0.15 eV up, which is the classical barrier to capture without light. Any error in HSE06's gap passes into these energies. This capture is at the level (0/−1), 1.26 eV above the valence-band top and 2.01 eV below the conduction-band bottom. That isn't among the levels above, since the state at a charge of 0 misses being stable by 0.28 eV where it comes nearest. In that state, with one unpaired electron and 65% of the atoms' spin on one O, it has 5 O at 1.82 to 2.03 Å, where V had 5 O at 1.58 to 2.03 Å. Stiff modes rule the phonons' mean energy, so the Huang–Rhys factor is a lower bound. In our tests in GaN, this method's emission peaks were 0.15 to 0.9 eV too low.", "O₂ is taken as no richer than at 1000 K and 1 bar, and all else is at 0 K. With the Fermi level near enough to the valence-band top its energy is below zero, so it would form until it had pushed the Fermi level back.", "With two or more holes, this defect may have a lower structure than the search found, since two O atoms can then bond, and not every pair was tried. So the values that this is likeliest to change aren't given, and the others are for the structures that were found.", "The remaining notes are on the crystal's structure and ground state.", "The crystal lies 13 meV per atom above another structure of this formula, one from our own calculations in space group P4/n."]}, "run_times": {"this_property": ["Our DFT code, r²SCAN single point, 2 runs (14 atoms): 7 s (48 k-points) and 10 s (224 k-points) on 4 vCPUs.", "Our DFT code, r²SCAN single point with band energies (14 atoms, 48 k-points, bands at 97 k-points): 6 s on 16 vCPUs (AMD EPYC).", "Our DFT code, r²SCAN single point with band energies, 3 runs (14 atoms): from 6 s (48 k-points, bands at 8 k-points) to 9 s (48 k-points, bands at 31 k-points) on 4 vCPUs (Intel Xeon), summing to 23 s.", "Our DFT code, HSE06 single point with band energies (14 atoms, 64 k-points, bands at 3 k-points): 33 s on 16 vCPUs (AMD EPYC).", "Our DFT code, r²SCAN DFPT Γ-point phonons, permittivity and Born charges with their ground state (14 atoms, 100 k-points, further k-points of its own for the field's response): 23 s on 16 vCPUs (AMD EPYC).", "pydefect, finite-size charge corrections, 18 runs: 2 to 3 s each on 4 vCPUs (AMD EPYC), summing to 53 s.", "Our DFT code, r²SCAN+rVV10 single point, 6 runs (112 atoms, 1 k-point): from 1.9 min (charged cell) to 7.8 min (spin-polarised, charged cell) on 4 vCPUs (Intel Xeon), summing to 20 min.", "Our DFT code, r²SCAN+rVV10 single point with band energies (14 atoms, 120 k-points, bands at 4 k-points): 22 s on 4 vCPUs (Intel Xeon).", "Its runs, timed or not, include those on the perfect crystal, and any on an element, but not those behind its hull of competing phases."]}}